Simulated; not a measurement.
{"formula": "AgIO3", "space_group": "Pbca", "property": "an insulator's quasiparticle gap, with spin–orbit coupling", "method": {"name": "G₀W₀ with spin–orbit coupling, starting from the crystal as relaxed in r²SCAN+rVV10", "program": "dft", "run_in": "G₀W₀ with spin–orbit coupling", "as_run": ["G₀W₀ from r²SCAN, by the DFT code, on the structure that r²SCAN+rVV10 relaxed in the DFT code, with the screening's full dependence on frequency and without phonons. Each band edge is then moved as spin–orbit coupling moves it in r²SCAN."], "by_quantity": ["band gap, least direct gap: G₀W₀ from r²SCAN, plus r²SCAN's shift by spin–orbit coupling"], "in_general": "One step of many-body perturbation theory corrects the band edges, usually r²SCAN's. With elements beyond Ni, each then moves as spin–orbit coupling moves it in r²SCAN. Excitons and phonons are left out. On 23 heavy-atom crystals it missed measured gaps by 0.2 eV on average and 0.9 at worst, mostly too wide. Beyond those, CsF's was 0.8 too narrow. Those tests extrapolated the basis, where this calculation takes the DFT code's correction for it, and their errors needn't hold where compact d or f levels form a band edge. The DFT code calculates the quasiparticle levels, and r²SCAN's with and without the coupling. Our own scripts extrapolate the first in k-points, apply the DFT code's correction for the incomplete basis, interpolate them onto the crystal's denser bands, and add the coupling's effect.", "caveats": ["No parameter was fitted to measurement, but r²SCAN is G₀W₀'s usual start here because it came nearest to measured gaps in tests, which may have included this crystal."]}, "notes": ["G₀W₀ from r²SCAN, by the DFT code, on the structure that r²SCAN+rVV10 relaxed in the DFT code, with the screening's full dependence on frequency and without phonons. Each band edge is then moved as spin–orbit coupling moves it in r²SCAN."], "caution": "Some of these results are doubtful; see the notes after them.", "structure": {"cell": {"a": 5.367, "b": 7.411, "c": 15.127}, "sites": [["Ag", "8c", 0.2399, 0.1543, 0.2109], ["I", "8c", 0.2243, 0.5969, 0.9189], ["O", "8c", 0.0133, 0.7099, 0.4137], ["O", "8c", 0.0164, 0.5778, 0.0878], ["O", "8c", 0.1719, 0.0968, 0.8037]], "relaxed_in": "r²SCAN+rVV10", "starting_structure": "a calculated one from the Materials Project"}, "values": {"band_gap_by_G₀W₀_plus_r²SCAN's_shift_by_spin–orbit_coupling_in_eV": 4.34, "least_direct_gap_by_G₀W₀_plus_r²SCAN's_shift_by_spin–orbit_coupling_in_eV": 4.4, "excess_of_the_least_direct_gap_over_the_band_gap_by_G₀W₀_plus_r²SCAN's_shift_by_spin–orbit_coupling_in_eV": 0.05}, "notes_on_the_results": {"notes": ["Band gap in G₀W₀, with spin–orbit coupling: 4.34 eV, indirect, from a point near k = (0, 0.29, 0) to Γ. At their nearest, the two edges' k-points lie 0.25 Å⁻¹ apart. The least direct gap is 4.40 eV, at Γ. Other k-points, in another valley or along a flat band, lie so near an edge in energy that whether the gap is direct is too close to tell. Here k is in the reciprocal axes of the conventional cell. Without the coupling the band gap is 4.40 eV. The steps and the error that follow are of that gap.", "In r²SCAN without rVV10, G₀W₀'s two edge states lie 2.71 eV apart. With bare exact exchange in place of r²SCAN's exchange and correlation they would lie 11.8 eV apart, so screening takes back 7.4 eV. The quasiparticles' weights Z are 0.75 at the top and 0.80 at the bottom.", "Convergence: 18 k-points, with the screening and the empty bands cut off at 100 eV, give an unconverged 3.89 eV between the final edge states. Extrapolating the mesh, from 6 and 18 points, changes that by +0.01 eV. The DFT code's own correction for the incomplete basis, taken from two further runs on that finer mesh, one without it and one with it and with the program's own choice of bands and screening cutoff, changes those states' separation by +0.50 eV. The numerical error is about ±0.25 eV, mostly from the basis. That error's share from the basis isn't measured for this crystal, but is taken as 40% of the correction, and at least 0.25 eV.", "The compact d levels of Ag converge very slowly with the basis in GW, so where they form a band edge, the gap rests on the DFT code's correction for that basis, and may be off by a few tenths of an eV."], "on_the_method": {"caveats": ["The compact d levels of Ag converge very slowly with the basis in GW, so where they form a band edge, the gap rests on the DFT code's correction for that basis, and may be off by a few tenths of an eV.", "The numerical error is about ±0.25 eV, mostly from the basis. That error's share from the basis isn't measured for this crystal, but is taken as 40% of the correction, and at least 0.25 eV."], "uncertainty_of_the_calculation": {"band gap": "0.25 eV"}}}, "run_times": {"this_calculation": ["G₀W₀@r²SCAN quasiparticle energies with their ground state (40 atoms, 6 k-points, 1,582 bands, 100 eV screening cutoff): 2.7 min on 16 vCPUs (AMD EPYC).", "G₀W₀@r²SCAN quasiparticle energies with their ground state (40 atoms, 18 k-points, 1,582 bands, 100 eV screening cutoff): 4.1 min on 60 vCPUs (AMD EPYC).", "G₀W₀@r²SCAN quasiparticle energies without the basis correction, with their ground state (40 atoms, 18 k-points, 1,582 bands, 100 eV screening cutoff): 3.9 min on 16 vCPUs (Intel Xeon).", "G₀W₀@r²SCAN quasiparticle energies with the basis correction, with their ground state (40 atoms, 18 k-points, 1,026 bands, 100 eV screening cutoff): 3.9 min on 16 vCPUs (Intel Xeon).", "r²SCAN+rVV10 single point with band energies, 2 runs (40 atoms, 18 k-points): 29 s (bands at 2 k-points) and 30 s (bands at 7 k-points) on 16 vCPUs (Intel Xeon).", "r²SCAN single point (40 atoms, 18 k-points): 33 s on 4 vCPUs (AMD EPYC).", "r²SCAN single point (40 atoms, 64 k-points): 38 s on 16 vCPUs (Intel Xeon).", "r²SCAN single point with band energies, 2 runs (40 atoms, 18 k-points): 20 s (bands at 11 k-points) and 56 s (bands at 49 k-points) on 16 vCPUs (AMD EPYC).", "r²SCAN single point with band energies (40 atoms, 18 k-points, bands at 2 k-points): 29 s on 4 vCPUs (AMD EPYC).", "r²SCAN+SOC single point with band energies (40 atoms, 18 k-points, with a search for the band edges over many further k-points): 1.8 min on 16 vCPUs (AMD EPYC).", "Together these used 8.2 vCPU-hours."]}}